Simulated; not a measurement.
{"formula": "HfMo2", "space_group": "Fd-3m", "property": "relaxed structure and ground state", "method": {"name": "revPBE+D3", "program": "dft", "in_general": "The crystal is relaxed with density functional theory in a plane-wave PAW code, using revPBE+D3, with spin. That is revPBE, a GGA functional, with the D3(BJ) correction for dispersion forces. DFT starts from a learned potential's guess (PET-MAD or PET-OMat) where that lies near the starting structure, and from the starting structure too where the guess goes far. A few collinear magnetic orders are tried wherever a moment survives, and the relaxation keeps the starting symmetry unless such an order lowers it. All this is at 0 K, for perfectly ordered crystals, without zero-point energy, spin–orbit coupling or a Hubbard U."}, "values": {"volume_Å3_per_atom": 17.4, "density_g_per_cm3": 11.78, "formation_energy_eV_per_atom": -0.114, "band_gap_eV": 0.0, "magnetic_order": "none"}, "structure": {"origin_choice": 2, "cell": {"a": 7.475}, "sites": [["Hf", "8a", 0.125, 0.125, 0.125], ["Mo", "16d", 0.5, 0.5, 0.5]], "relaxed_in": "revPBE+D3", "starting_structure": "a measured one from the Crystallography Open Database", "before_relaxation": {"space_group": "Fd-3m", "origin_choice": 2, "cell": {"a": 7.545}, "sites": [["Hf", "8a", 0.125, 0.125, 0.125], ["Mo", "16d", 0.5, 0.5, 0.5]]}}, "measured": ["Measured at an unlisted temperature: a = 7.545 Å (Rapp, Journal of the Less-Common Metals 21, 27, 1970; COD 1522747). The relaxed volume is 2.8% smaller."], "notes_on_the_results": {"notes": ["Relaxed HfMo₂: space group Fd-3m, 6 atoms in the primitive cell, 17.40 Å³ per atom, 11.78 g/cm³", "Neighbours: Hf has 12 Mo at 3.10 Å and 4 Hf at 3.24 Å. Mo has 6 Mo at 2.64 Å and 6 Hf at 3.10 Å [icosahedron].", "Formation energy: −0.114 eV per atom, from hcp Hf (space group P6_3/mmc) and bcc Mo (space group Im-3m).", "Magnetism: no moments. No lower state came from starting with parallel spins.", "Band gap (revPBE+D3): none, so it is a metal. The density of states at the Fermi level, averaged over about 0.1 eV, is 0.50 per eV per atom."]}, "run_times": {"this_calculation": ["revPBE+D3 single point, 5 runs (6 atoms): from 6 s (7×7×7 k-mesh, light settings) to 8 s (1,024 k-points) on 4 vCPUs, summing to 35 s.", "revPBE+D3 relaxation (6 atoms, 7×7×7 k-mesh, 5 steps): 12 s on 4 vCPUs (AMD EPYC).", "revPBE+D3 single point with band energies (6 atoms, 432 k-points, bands at 83 k-points): 18 s on 4 vCPUs (Intel Xeon).", "s-dftd3, D3 dispersion energies at several volumes (6 atoms): 1 s on 4 vCPUs (AMD EPYC).", "Together these used 4.4 vCPU-minutes."]}}